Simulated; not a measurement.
{"formula": "AgGaS2", "space_group": "Pna2_1", "property": "spontaneous polarisation and its reversal", "method": {"name": "r²SCAN, by the Berry phase along a path from a relaxed non-polar structure, at 0 K", "program": "The DFT code, with our own scripts for that structure, the path, the branch and the barrier", "known_error": "In our tests on 22 ferroelectric phases, the polarisation at 0 K was typically 28% from the one measured at finite temperature and usually too high, by half or more in all five with barriers under 5 meV per atom. At worst it was 6.6 times the measured one in SrBi₂Ta₂O₉ and 3.5 times in Sn₂P₂S₆, or 1.9 and 2.3 times other published values, which we took up only after seeing those misses. No measurement tests the barrier or the field."}, "notes": ["The polarisation is the change from the reference, a non-polar structure halfway to the reversed crystal, on the one branch that the Berry phase follows over 7 points of a path from there to the crystal, which are interpolated and not relaxed. It is the charge that this route carries, and one that moves other atoms, or turns whole molecules, can give another size or the opposite sign.", "The reference was relaxed with its symmetry held, and is given with its own axes, origin and order of sites.", "The shifts of the crystal's sites run from the reference to the crystal, and are measured from the mean of the S atoms.", "The reference is the top of the path. Another route could be easier.", "The ideal field comes from the path's steepest slope of the energy against the polarisation, with the whole crystal turning over at once. Real crystals switch at far lower fields, by moving the walls between domains, if they don't break down first.", "Of six far references that were found, DFT was given only the two that a learned potential, PET-OMat, chose after relaxing each itself. No value here is the potential's.", "The remaining notes are on the crystal's structure and ground state.", "r²SCAN puts Cu's and Ag's filled d levels too high, so such a compound's gap is typically 0.6 to 1.1 eV too narrow, and can close."], "caution": "Some of these results are doubtful; see the notes after them.", "structure": {"cell": {"a": 6.631, "b": 8.043, "c": 6.478}, "sites": [["Ag", "4a", 0.0856, 0.1263, 0], ["Ga", "4a", 0.0689, 0.6261, 0.008], ["S", "4a", 0.0589, 0.6083, 0.6545], ["S", "4a", 0.1001, 0.1404, 0.6097]], "relaxed_in": "r²SCAN", "starting_structure": "a guess, made by putting other elements into another crystal's structure, and relaxing or resizing it with learned potentials"}, "values": {"spontaneous_polarisation_μC_per_cm2": 60.0, "switching_barrier_upper_bound_meV_per_atom": 185, "polar_well_depth_upper_bound_meV_per_atom": 185, "ideal_switching_field_upper_bound_MV_per_cm": 44.9, "its_components_along_the_axes_μC_per_cm2": {"c": -60.0}, "quanta_between_branches_μC_per_cm2": {"c": 30.0}, "shifts_along_the_polarisation_Å": {"Ag": 0.86, "Ga": 0.8, "S1": -0.15, "S2": 0.15}, "reference_band_gap_eV": 0.81, "reference_energy_above_the_crystal_meV_per_atom": 185, "reference_structure": {"space_group": "Pnma", "cell": {"a": 6.881, "b": 5.568, "c": 8.766}, "sites": [["Ag", "4c", 0.0915, 0.25, 0.0967], ["Ga", "4c", 0.0587, 0.25, 0.6285], ["S", "4c", 0.3933, 0.25, 0.6472], ["S", "4c", 0.4598, 0.25, 0.1129]]}}, "ground_state": {"method": "r²SCAN", "program": "dft", "energy_above_hull_meV_per_atom": 0, "magnetic_order": "none"}, "notes_on_the_results": {"notes": ["The path has a gap at every point that was calculated.", "The search went on to far references, which take a large shear, or a shift of over 1.2 Å for some atom or 0.56 Å as a root mean square. Their paths' values are printed only for comparison, since a real crystal may well not switch by so long a route.", "A far one, in space group C222_1, lies 276 meV per atom above the crystal. Its unrelaxed path's barrier is 777 meV per atom, and it carries 30.1 μC/cm².", "A far one, in space group I4_1/amd, lies 230 meV per atom above the crystal. It gives no polarisation, since it has no gap, or one under 0.15 eV, in r²SCAN (whose gaps are usually too narrow)."]}, "run_times": {"this_property": ["r²SCAN relaxation, 3 runs (16 atoms): from 38 s (36 k-points, 11 steps) to 87 s (32 k-points, 18 steps) on 4 vCPUs (AMD EPYC), summing to 2.8 min.", "r²SCAN relaxation, 4 runs (16 atoms): from 13 s (72 k-points, 7 steps) to 32 s (294 k-points, 9 steps) on 16 vCPUs (AMD EPYC), summing to 78 s.", "r²SCAN single point, 2 runs (16 atoms, 120 k-points): 20 to 31 s each on 4 vCPUs (AMD EPYC).", "r²SCAN single point with band energies, 2 runs (16 atoms): 14 s (72 k-points, bands at 91 k-points) and 29 s (75 k-points, bands at 86 k-points) on 16 vCPUs (AMD EPYC).", "r²SCAN single point with band energies, 3 runs (16 atoms): from 23 s (72 k-points, bands at 17 k-points) to 29 s (75 k-points, bands at 4 k-points) on 4 vCPUs (AMD EPYC), summing to 77 s.", "r²SCAN single point with Berry-phase polarisation, 9 runs (16 atoms): from 76 s (5×5×5 k-mesh) to 2.3 min (120 k-points) on 4 vCPUs (AMD EPYC), summing to 16 min.", "r²SCAN single point with Berry-phase polarisation, 9 runs (16 atoms, 5×5×5 k-mesh): 50 to 74 s each on 16 vCPUs (AMD EPYC), summing to 8.6 min.", "The learned potential PET-OMat, screening of polarisation-switching paths (16 atoms, 6 paths): 33 s on 4 vCPUs (Intel Xeon).", "Together these used 4.2 vCPU-hours."]}}